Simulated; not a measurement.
{"formula": "Sr3Pd2Zn3", "space_group": "Cmcm", "property": "relaxed structure and formation energy", "method": {"name": "r²SCAN", "program": "dft", "known_error": "On alloys and other crystals with few anions or none in our tests, it missed measured formation enthalpies by 0.05 eV per atom and volumes by 1.5% on average. Its competing phases and elements may have used any of our builds. Put on one zero, their energies agreed within 0.13 meV per atom in nine of ten, but about one magnetic run in fifty ended in another state."}, "notes": ["The hull is built from a list of measured and predicted phases of these elements, in the same method. Most of those were relaxed by a learned potential and then loosely by DFT, which in a few left the potential's cell as it was.", "In our tests the cohesive energies of 22 transition metals missed by 0.4 eV per atom on average, and a compound carries its elements' errors in proportion.", "The states at the Fermi level are averaged over about 0.1 eV.", "A label such as Sr1 counts that element's sites, in the structure's order.", "The formation energy is relative to fcc Sr (ferromagnetic in r²SCAN, unlike the real metal; the moments lower that metal by about 8 meV per Sr atom), fcc Pd (ferromagnetic in r²SCAN, unlike the real metal; the moments lower that metal by about 10 meV per Pd atom) and hcp Zn.", "Our list of phases has no other structure of this formula, so none was compared."], "structure": {"cell": {"a": 4.411, "b": 11.338, "c": 15.93}, "sites": [["Sr", "4c", 0, 0.1383, 0.25], ["Sr", "8f", 0, 0.4292, 0.1041], ["Pd", "8f", 0, 0.2789, 0.6072], ["Zn", "4c", 0, 0.835, 0.25], ["Zn", "8f", 0, 0.1587, 0.0358]], "relaxed_in": "r²SCAN", "before_relaxation": {"source": "a guess, made by putting other elements into a known structure and scaling its cell", "space_group": "Cmcm", "cell": {"a": 4.423, "b": 11.358, "c": 16.112}, "sites": [["Sr", "4c", 0, 0.1393, 0.25], ["Sr", "8f", 0, 0.4298, 0.1046], ["Pd", "8f", 0, 0.2798, 0.61], ["Zn", "4c", 0, 0.8369, 0.25], ["Zn", "8f", 0, 0.158, 0.0349]]}}, "values": {"formation_energy_eV_per_atom": -0.481, "energy_above_hull_meV_per_atom": 3, "cohesive_energy_eV_per_atom": 2.73, "band_gap_eV": 0.0, "states_at_fermi_level_per_eV_per_atom": 0.5, "unenhanced_sommerfeld_coefficient_mJ_per_K2_per_mol_of_atoms": 1.19, "density_g_per_cm3": 5.6, "volume_Å3_per_atom": 24.9, "magnetic_order": "none", "dimensions_of_bonding": 3, "is_polar": false, "nearest_neighbours_Å": {"Pd–Zn": 2.58, "Sr–Zn": 3.14, "Sr–Pd": 3.23}, "neighbours": {"Sr1": "5 Zn (2 at 3.14, 2 at 3.42 and 1 at 3.44 Å), 4 Pd at 3.30 Å and 6 Sr (4 at 3.99 and 2 at 4.03 Å)", "Sr2": "3 Pd (2 at 3.23 and 1 at 3.31 Å), 7 Zn at 3.25 to 3.58 Å and 4 Sr (1 at 3.69, 2 at 3.99 and 1 at 4.03 Å) [1 more Pd at 3.77 Å]", "Pd": "4 Zn (2 at 2.58, 1 at 2.62 and 1 at 2.65 Å) and 5 Sr (2 at 3.23, 2 at 3.30 and 1 at 3.31 Å)", "Zn1": "2 Pd at 2.62 Å (121° apart) and 7 Sr (2 at 3.14, 4 at 3.38 and 1 at 3.44 Å)", "Zn2": "3 Pd (2 at 2.58 and 1 at 2.65 Å), 2 Zn at 3.23 Å and 6 Sr at 3.25 to 3.58 Å"}, "lowest_mixture_of_other_formulas": [{"formula": "SrPdZn", "space_group": "P6_3/mmc", "share_of_atoms": 0.562, "formation_energy_eV_per_atom": -0.573, "structure_is_from": "Alexandria"}, {"formula": "Sr2PdZn", "space_group": "Amm2", "share_of_atoms": 0.25, "formation_energy_eV_per_atom": -0.461, "structure_is_from": "our own calculations"}, {"formula": "SrZn2", "space_group": "Imma", "share_of_atoms": 0.188, "formation_energy_eV_per_atom": -0.246, "structure_is_from": "the Materials Project"}], "energy_above_that_mixture_meV_per_atom": 3}, "notes_on_the_results": {"notes": ["DFT reaches this structure both by itself and after a learned potential has taken the relaxation's first steps. No distortion of lower symmetry was looked for, except any that an order of spins or orbitals brings, so the crystal may be unstable against one.", "No lower state came from starting with parallel spins."]}, "run_times": {"relaxation_and_ground_state": ["The learned potential PET-MAD, first guess at the structure, which DFT may not use (16 atoms): 17 s on 4 vCPUs (AMD EPYC).", "r²SCAN single point, 3 runs (16 atoms): from 33 s (96 k-points, light settings) to 55 s (24 k-points, spin-polarised) on 4 vCPUs (Intel Xeon), summing to 2.1 min.", "r²SCAN single point, 3 runs (16 atoms): from 9 s to 26 s (both of those: 96 k-points, spin-polarised, light settings) on 16 vCPUs, summing to 59 s.", "r²SCAN relaxation, 3 runs (16 atoms): from 17 s (288 k-points, 4 steps) to 46 s (40 k-points, spin-polarised, 4 steps) on 16 vCPUs, summing to 1.7 min.", "r²SCAN single point with band energies (16 atoms, 120 k-points, bands at 130 k-points): 45 s on 16 vCPUs (Intel Xeon).", "Together these used 65 vCPU-minutes."]}}